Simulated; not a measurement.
{"formula": "SrCa4O5", "space_group": "C2/m", "property": "point defect", "of": {"defect": "Ca on Sr's site"}, "method": {"name": "HSE06 supercell at one k-point, with the atoms held where r²SCAN left them after a search in PBEsol, and corrected for its size", "program": "VASP 6.6.1, with our DFT code for the band gap and the permittivities, and pydefect 0.10.1 for the correction"}, "notes": ["Charges from +2 to −2 were calculated, in a supercell of 80 atoms whose images lie 10.9 Å apart. There, at one mean-value k-point, away from Γ, VASP relaxed 17 defect structures with PBEsol, and then, with r²SCAN, the best at each charge that the defect held. A relaxation stops, often at its first step in the second functional, once it is predicted to gain under 4 meV more in the first or 8 meV in the second, and that gain is counted. One that runs out of steps may have up to 50 meV left. The size correction (after Kumagai and Oba) uses a static permittivity of 15.0 to 16.1 by axis.", "An electron that might trap itself beside it wasn't sought. Only the nearest neighbours are listed, so longer bonds may be left out.", "The remaining notes are on the crystal's structure and ground state.", "The gap in r²SCAN is typically 20 to 30% too narrow, by our tests."], "caution": "Some of these results are doubtful; see the notes after them.", "structure": {"cell": {"a": 11.429, "b": 3.44, "c": 8.452, "beta": 119.49}, "sites": [["Sr", "2a", 0, 0, 0], ["Ca", "4i", 0.1979, 0, 0.7962], ["Ca", "4i", 0.399, 0, 0.5952], ["O", "2c", 0, 0, 0.5], ["O", "4i", 0.2039, 0, 0.3082], ["O", "4i", 0.3951, 0, 0.1074]], "relaxed_in": "r²SCAN", "starting_structure": "a calculated one from the Alexandria database"}, "values": {"host_band_gap_eV": 5.16, "stable_charges": [0], "further_charges_may_be_stable": true, "transition_levels": []}, "ground_state": {"method": "r²SCAN", "program": "our DFT code", "energy_above_hull_meV_per_atom": 20, "magnetic_order": "none"}, "notes_on_the_results": {"notes": ["VASP then ran HSE06 on two of the defect's structures and on the perfect cell, with the atoms held. Those are the states that were stable in r²SCAN or might become so, and the hybrid hasn't tested any other charge. The valence-band top is the perfect cell's highest level, moved by r²SCAN's step from its k-point to the true top, and the gap of 5.2 eV is HSE06's by our DFT code.", "The study in r²SCAN has these doubts. A hole traps itself beside it by 0.27 eV, and in the perfect crystal by 0.26 eV, so the defect hardly binds it, and the energy and levels at a charge of +1 aren't counted. The hybrid ran only on its structures, so a level beside a charge of +1 isn't settled here either.", "The defect is neutral at every Fermi level, with no level found in the gap. No positive state was found to be stable in the gap (though the crossing (+1/0) lies only 0.18 eV inside the valence band). No negative state was found to be stable in the gap.", "Counting from the valence-band top, the study from r²SCAN's energies, in the same gap, has (+1/0) at 0.27 eV. That study's energy at a charge of +1 isn't plain r²SCAN's, whose self-interaction tends to spread a carrier. The trapped hole's energy is taken from its orbital, as calculated in the same structure without that carrier. Not all of that study's levels are settled.", "At a charge of 0, it has 6 O at 2.43 Å, where Sr had 6 O at 2.50 Å.", "HSE06 often makes so wide a gap too narrow, by a few tenths of an eV or, in the widest, by over 2 eV, so levels may lie further from one edge or both than is given, and one just inside the true gap may be missed."], "on_the_method": {"known_error": "This sort of defect wasn't checked systematically, but donors' levels deeper than 0.1 eV were 0.3 eV from measured ones on average, and anion vacancies' 0.5 eV."}}, "run_times": {"this_property": ["Our DFT code, r²SCAN single point (10 atoms, 81 k-points): 8 s on 4 vCPUs (AMD EPYC).", "Our DFT code, HSE06 single point (10 atoms, 36 k-points): 27 s on 16 vCPUs (AMD EPYC).", "Our DFT code, r²SCAN single point with band energies (10 atoms, 144 k-points, bands at 4 k-points): 10 s on 4 vCPUs (AMD EPYC).", "Our DFT code, r²SCAN DFPT Γ-point phonons, permittivity and Born charges with their ground state (10 atoms, 81 k-points, further k-points of its own for the field's response): 19 s on 16 vCPUs (AMD EPYC).", "pydefect, finite-size charge corrections, 17 runs: 2 to 3 s each on 4 vCPUs, summing to 36 s.", "Its runs, timed or not, include those on the perfect crystal, and the semilocal search for the defect's structures."]}}